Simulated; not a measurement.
{"material": "amorphous SiO₂/largely crystalline HfO₂ with an oxide layer of 75% Ho and 25% Gd", "family": "dipole layers between amorphous silica and largely crystalline hafnia", "design": {"dopant": "Ho", "codopant": "Gd", "share": 25}, "added_cations_1e14_per_cm2": {"Gd": 1.81, "Ho": 5.44}, "method": "Learned potentials made this structure. NEP89 quenched the two films, and PET-MAD relaxed them, and then, with every mass set to 25 u, melted the middle of the stack at 5000 K, held it at 3200 K for 4.5 ps, cooled it to 1400 K in 9 ps and then to 100 K, and relaxed it. r²SCAN in VASP at 420 eV (PAW, Γ point, dipole correction) then relaxed it for up to 12 steps, towards 0.12 eV/Å. Atoms tagged 0 stayed where the potentials put them, and those tagged 2 moved as one body. A threshold shift is the vacuum step of a blank, which is the same stack with a layer of HfO₂, less this stack's. The learned potential is poor for open 4f shells, so it melted Y in place of Gd, and only the DFT relaxation tells the two apart. There Gd is trivalent, with its 4f electrons held in the core, so their levels are left out of the gap. The learned potential is poor for open 4f shells, so it melted Y in place of Ho, and only the DFT relaxation tells the two apart. There Ho is trivalent, with its 4f electrons held in the core, so their levels are left out of the gap. Our DFT code has no PAW file of Eu, Gd or Yb with 4f in the core, so VASP calculated these cells. The undoped ones are our DFT code's.", "check_against_measurements": "This method missed its check: for six elements, differences between mean shifts were 0.32 V off, where 0.25 was allowed and predicting no change gives 0.44. That supports a large change's direction, and not its size. The other quantities are unchecked. Measured with Gd alone, in other stacks: about −0.35 V from a cap of unknown dose, though +0.11 V without the gate's silicon overlayer (Caraveo-Frescas et al., Applied Physics Letters, 2012). No measured shift was compared for Ho.", "limits": "There is no silicon channel, gate metal or fixed charge, and the layer was put at the interface by hand. The potentials have no explicit long-range electrostatics. PET-MAD's energies favour large dipoles more than r²SCAN's do, so it probably exaggerates differences between layers. The slab's free faces can set its gap. The melt's height is fixed by an assumed volume for each oxide, which the added thickness mostly repeats.", "note": "This is one small glass. Its step scatters from glass to glass by 0.6 to 1.2 V, depending on the layer, so only the mean of many is a prediction. A state's shares are of its weight inside VASP's PAW spheres, and another division would give other shares.", "caution": "Some of these results are doubtful; see the notes after them.", "zero_of_the_shifts": "The blank only adds HfO₂ to HfO₂, which should shift nothing, yet its vacuum step lies 0.26 ± 0.05 V from that of the stack with no layer, for an unknown cause. So the zero of these shifts is unsure by about that much, and those from the blank were mostly more negative than the measured ones. This layer's mean shift is negative from the blank and positive from the stack with no layer, so the calculation doesn't show which way it moves a threshold.", "threshold_shift_of_all_cells_V": {"mean": -0.245, "standard_error": 0.076, "cells": 127, "mean_from_the_stack_with_no_layer": 0.015}, "r2SCAN": {"vacuum_step_hafnia_less_silica_eV": -1.629, "slab_gap_eV": 3.929, "highest_filled_state_shares": {"O": 0.89, "Si": 0.0, "Hf": 0.0, "Gd": 0.06, "Ho": 0.04}, "lowest_empty_state_shares": {"O": 0.14, "Si": 0.0, "Hf": 0.86, "Gd": 0.0, "Ho": 0.0}, "threshold_shift_V": 0.713, "largest_force_left_eV_per_angstrom": 0.296, "dopants": {"Gd": {"effective_coordination_number": 4.73, "oxygen_bond_angstrom": 2.249, "share_of_its_oxygens_on_Si": 0.36, "share_of_its_oxygens_on_Hf": 0.45}, "Ho": {"effective_coordination_number": 4.69, "oxygen_bond_angstrom": 2.211, "share_of_its_oxygens_on_Si": 0.61, "share_of_its_oxygens_on_Hf": 0.35}}, "Si_O_Si_bridges": 39, "oxygens_on_one_Si": 18, "O_O_bonds": 0}, "structure_from_the_learned_potentials": {"cell_angstrom": [10.5, 10.5, 30.0], "elements": "O O O O O O O O O O Si O O Si O Si O Si Si Si O O Si O Si Si O O O O O O O O O Si Si Si Si O O O O Si Si Si Si O O O O O O Si O Si Si Si O Si Si O O O Si O O O O O O O O O Hf O O Hf O O O O Hf Hf O Hf Hf O O O O O O O Hf Hf Hf O O O Hf O O O O Hf O O O O O Hf Hf O O O O Hf O O O Hf Hf O O Hf Hf O O O Hf O Hf O O Hf Hf O Hf O Hf O O O O Gd Ho O Ho Ho Ho Gd Ho O O O Ho O O O O O O O", "tags": "11111101011001100110110011000111111010000000110010101101010001010100000021221212222211112112111112211221111222121222221121212211222221111121221111111111111111111111", "positions_angstrom": [[0.066, 8.175, 12.652], [6.569, 5.877, 13.503], [9.058, 9.671, 11.012], [0.996, 10.5, 10.861], [10.294, 4.521, 10.893], [1.688, 7.479, 14.607], [4.453, 9.65, 7.139], [2.136, 1.973, 16.147], [8.537, 1.467, 6.69], [8.844, 6.849, 11.193], [2.938, 5.352, 11.761], [7.376, 3.233, 5.377], [0.946, 4.693, 7.379], [3.718, 1.56, 16.062], [5.688, 0.104, 10.959], [6.876, 3.673, 9.3], [5.668, 2.308, 6.902], [9.124, 8.265, 11.948], [0.997, 3.427, 10.796], [7.638, 4.477, 6.418], [7.621, 4.641, 10.382], [6.986, 2.121, 9.782], [7.037, 1.801, 6.162], [3.736, 7.984, 9.198], [1.18, 0.887, 12.236], [10.215, 10.188, 9.942], [4.227, 7.091, 6.791], [0.634, 2.072, 6.97], [2.06, 8.692, 7.272], [1.677, 6.225, 12.228], [4.141, 5.552, 12.86], [3.577, 5.715, 10.31], [8.667, 9.89, 18.196], [0.169, 0.49, 13.471], [2.71, 8.594, 12.418], [10.15, 5.696, 7.403], [1.659, 6.524, 15.936], [1.544, 3.213, 7.708], [5.978, 0.838, 9.549], [6.539, 0.26, 5.785], [0.088, 8.867, 9.104], [5.784, 6.479, 8.767], [7.687, 3.846, 7.916], [4.573, 2.698, 8.028], [5.338, 6.697, 12.811], [4.656, 6.838, 9.883], [0.469, 8.68, 7.522], [9.09, 5.178, 6.277], [5.433, 7.233, 11.255], [5.279, 3.87, 8.942], [8.055, 8.702, 13.079], [10.352, 9.984, 6.747], [0.414, 2.241, 11.707], [7.843, 10.271, 16.754], [9.738, 0.863, 8.877], [1.568, 7.656, 12.989], [5.798, 6.813, 7.16], [9.058, 5.446, 10.392], [4.536, 1.378, 8.984], [9.944, 0.983, 7.277], [3.575, 8.362, 7.609], [0.147, 6.402, 16.638], [6.461, 5.6, 6.331], [4.556, 2.365, 14.979], [6.073, 9.755, 7.002], [4.293, 1.961, 17.658], [9.519, 5.755, 8.896], [6.605, 8.215, 6.85], [3.15, 3.108, 7.367], [6.627, 10.364, 8.417], [1.504, 2.949, 9.296], [10.481, 7.232, 7.005], [4.607, 1.405, 22.806], [8.751, 10.419, 15.408], [1.105, 8.126, 24.195], [1.102, 9.38, 22.612], [9.464, 8.18, 20.215], [6.353, 5.542, 23.095], [5.996, 2.808, 20.067], [1.107, 6.655, 22.807], [6.353, 4.167, 24.565], [8.101, 9.382, 22.612], [9.854, 5.544, 23.095], [4.606, 2.875, 24.197], [4.327, 10.098, 18.838], [1.317, 3.888, 20.421], [10.105, 1.335, 18.987], [4.741, 7.529, 18.839], [8.104, 6.658, 22.805], [8.067, 1.638, 19.399], [6.438, 5.364, 20.991], [1.108, 4.129, 22.615], [2.976, 8.036, 20.636], [6.805, 8.128, 20.384], [2.878, 6.56, 19.114], [1.18, 9.12, 20.515], [2.978, 1.114, 19.275], [2.856, 1.727, 24.623], [2.854, 4.168, 24.573], [1.108, 7.649, 19.11], [8.065, 3.402, 20.566], [9.85, 1.729, 24.622], [2.856, 6.979, 24.623], [6.272, 0.016, 20.978], [6.754, 9.105, 16.472], [6.303, 2.485, 18.031], [10.026, 2.837, 20.444], [6.354, 9.419, 24.57], [8.105, 1.41, 22.797], [4.604, 6.657, 22.804], [2.809, 0.061, 20.991], [9.852, 0.292, 23.096], [4.638, 4.162, 20.555], [6.353, 6.976, 24.622], [9.854, 6.978, 24.621], [4.61, 9.382, 22.61], [4.602, 4.13, 22.614], [2.854, 0.293, 23.095], [10.07, 1.903, 17.082], [1.392, 2.445, 18.868], [1.103, 1.405, 22.812], [4.83, 8.975, 20.415], [4.606, 8.126, 24.195], [1.237, 10.456, 18.97], [2.855, 9.42, 24.564], [8.104, 2.876, 24.191], [8.046, 9.79, 20.35], [0.298, 9.099, 16.66], [8.104, 4.134, 22.609], [6.359, 1.726, 24.62], [8.104, 8.127, 24.196], [9.853, 4.17, 24.566], [6.357, 0.29, 23.094], [3.131, 2.766, 20.53], [3.709, 10.445, 15.841], [10.031, 7.876, 17.907], [8.183, 6.527, 20.205], [7.862, 4.542, 19.04], [1.104, 2.878, 24.199], [6.427, 3.927, 16.708], [2.855, 5.54, 23.1], [9.849, 9.42, 24.567], [9.661, 5.376, 20.986], [2.844, 5.348, 20.97], [5.254, 8.119, 13.641], [8.438, 0.549, 13.279], [1.04, 3.725, 16.998], [5.614, 6.82, 16.126], [4.485, 8.666, 16.88], [0.554, 0.392, 15.689], [6.102, 3.692, 14.484], [6.166, 5.857, 17.861], [7.096, 7.655, 14.827], [2.356, 3.875, 11.568], [2.734, 7.16, 17.04], [2.032, 4.998, 15.626], [4.254, 9.983, 12.499], [2.701, 0.944, 12.67], [4.341, 4.965, 18.786], [1.451, 5.007, 18.802], [7.374, 2.271, 13.652], [6.982, 1.107, 16.915], [8.199, 6.935, 18.217], [9.9, 0.093, 20.895]]}, "structure_after_r2SCAN": {"cell_angstrom": [10.5, 10.5, 30.0], "elements": "O O O O O O O O O O Si O O Si O Si O Si Si Si O O Si O Si Si O O O O O O O O O Si Si Si Si O O O O Si Si Si Si O O O O O O Si O Si Si Si O Si Si O O O Si O O O O O O O O O Hf O O Hf O O O O Hf Hf O Hf Hf O O O O O O O Hf Hf Hf O O O Hf O O O O Hf O O O O O Hf Hf O O O O Hf O O O Hf Hf O O Hf Hf O O O Hf O Hf O O Hf Hf O Hf O Hf O O O O Gd Ho O Ho Ho Ho Gd Ho O O O Ho O O O O O O O", "tags": "11111101011001100110110011000111111010000000110010101101010001010100000021221212222211112112111112211221111222121222221121212211222221111121221111111111111111111111", "positions_angstrom": [[0.091, 8.239, 12.514], [6.586, 5.874, 13.254], [9.037, 9.704, 10.939], [1.018, 10.516, 10.797], [10.275, 4.542, 10.91], [1.743, 7.29, 14.302], [4.453, 9.65, 7.139], [2.169, 1.614, 15.913], [8.537, 1.467, 6.69], [8.844, 6.859, 11.147], [2.95, 5.382, 11.642], [7.376, 3.233, 5.377], [0.946, 4.693, 7.379], [3.784, 1.413, 15.654], [5.737, 0.182, 11.028], [6.876, 3.673, 9.3], [5.668, 2.308, 6.902], [9.131, 8.286, 11.847], [0.977, 3.457, 10.775], [7.638, 4.477, 6.418], [7.616, 4.64, 10.379], [7.0, 2.117, 9.756], [7.037, 1.801, 6.162], [3.736, 7.984, 9.198], [1.144, 0.915, 12.158], [10.228, 10.198, 9.908], [4.227, 7.091, 6.791], [0.634, 2.072, 6.97], [2.06, 8.692, 7.272], [1.736, 6.408, 11.824], [4.082, 5.631, 12.807], [3.685, 5.614, 10.218], [8.671, 9.827, 17.85], [0.056, 0.5, 13.307], [2.76, 8.755, 12.394], [10.15, 5.696, 7.403], [1.73, 6.281, 15.562], [1.544, 3.213, 7.708], [5.978, 0.838, 9.549], [6.539, 0.26, 5.785], [0.088, 8.867, 9.104], [5.784, 6.479, 8.767], [7.687, 3.846, 7.916], [4.573, 2.698, 8.028], [5.3, 6.757, 12.762], [4.661, 6.844, 9.861], [0.469, 8.68, 7.522], [9.09, 5.178, 6.277], [5.39, 7.301, 11.226], [5.279, 3.87, 8.942], [8.03, 8.665, 12.952], [10.352, 9.984, 6.747], [0.366, 2.254, 11.63], [7.785, 10.102, 16.445], [9.738, 0.863, 8.877], [1.615, 7.727, 12.751], [5.798, 6.813, 7.16], [9.045, 5.446, 10.38], [4.536, 1.378, 8.984], [9.944, 0.983, 7.277], [3.575, 8.362, 7.609], [0.22, 6.137, 16.266], [6.461, 5.6, 6.331], [4.483, 2.384, 14.609], [6.073, 9.755, 7.002], [4.304, 1.811, 17.264], [9.519, 5.755, 8.896], [6.605, 8.215, 6.85], [3.15, 3.108, 7.367], [6.627, 10.364, 8.417], [1.504, 2.949, 9.296], [10.481, 7.232, 7.005], [4.607, 1.276, 22.327], [8.66, 10.364, 15.114], [1.105, 7.997, 23.717], [1.102, 9.251, 22.134], [9.498, 8.034, 19.778], [6.354, 5.412, 22.617], [6.029, 2.724, 19.659], [1.107, 6.525, 22.329], [6.353, 4.038, 24.087], [8.101, 9.253, 22.134], [9.854, 5.414, 22.617], [4.607, 2.745, 23.719], [4.234, 9.92, 18.33], [1.324, 3.748, 19.978], [10.076, 1.221, 18.612], [4.747, 7.4, 18.382], [8.104, 6.528, 22.327], [8.061, 1.624, 18.906], [6.427, 5.256, 20.526], [1.108, 4.0, 22.137], [3.0, 7.923, 20.189], [6.82, 7.982, 19.891], [2.904, 6.43, 18.69], [1.195, 8.992, 20.047], [2.944, 0.967, 18.778], [2.856, 1.598, 24.144], [2.854, 4.039, 24.095], [1.15, 7.511, 18.683], [8.077, 3.309, 20.128], [9.85, 1.599, 24.144], [2.856, 6.849, 24.145], [6.276, -0.123, 20.484], [6.794, 8.844, 16.208], [6.311, 2.298, 17.662], [10.025, 2.718, 20.051], [6.354, 9.289, 24.092], [8.105, 1.281, 22.318], [4.605, 6.528, 22.325], [2.786, -0.052, 20.509], [9.852, 0.163, 22.618], [4.614, 4.012, 20.11], [6.353, 6.846, 24.144], [9.854, 6.849, 24.143], [4.611, 9.252, 22.132], [4.602, 4.0, 22.136], [2.854, 0.163, 22.617], [10.043, 1.825, 16.713], [1.353, 2.298, 18.485], [1.104, 1.276, 22.334], [4.821, 8.852, 19.902], [4.606, 7.997, 23.717], [1.196, 10.308, 18.484], [2.855, 9.29, 24.086], [8.105, 2.747, 23.713], [8.053, 9.607, 19.923], [0.143, 8.835, 16.137], [8.105, 4.005, 22.131], [6.359, 1.596, 24.142], [8.104, 7.997, 23.718], [9.853, 4.04, 24.088], [6.357, 0.16, 22.616], [3.145, 2.629, 20.042], [4.058, 10.345, 15.216], [10.086, 7.619, 17.462], [8.214, 6.402, 19.78], [7.97, 4.507, 18.654], [1.105, 2.749, 23.721], [6.484, 3.751, 16.384], [2.856, 5.411, 22.622], [9.85, 9.29, 24.089], [9.699, 5.268, 20.551], [2.842, 5.215, 20.525], [5.295, 8.134, 13.668], [8.27, 0.596, 12.991], [1.086, 3.522, 16.596], [5.688, 6.562, 15.731], [4.544, 8.417, 16.307], [0.401, 0.249, 15.416], [6.017, 3.754, 14.225], [6.183, 5.695, 17.538], [7.299, 7.472, 14.619], [2.307, 3.922, 11.582], [2.791, 6.956, 16.642], [2.112, 4.758, 15.235], [4.26, 10.16, 12.705], [2.638, 1.025, 12.652], [4.308, 4.829, 18.367], [1.489, 4.841, 18.358], [7.334, 2.375, 13.474], [6.79, 0.836, 16.588], [8.244, 6.823, 17.77], [9.889, -0.029, 20.444]]}, "notes_on_the_results": {"known_limit": "Where our DFT code holds a lanthanide's 4f shell in the core, it uses pslibrary's PAW files with an added f projector. That projector was set by agreement with VASP, so a repeat in VASP isn't wholly independent. "}, "run_times": ["melt and quench of 2 cells with the learned potential PET-MAD, 64 runs (164 atoms): 2,476 to 5,236 s each on 4 vCPUs (AMD EPYC, Intel Xeon).", "r²SCAN relaxation in VASP, 128 runs (164 atoms): 1,748 to 6,874 s each on 16 vCPUs (AMD EPYC, Intel Xeon).", "HSE06 single point in VASP, 4 runs (164 atoms): 1,313 to 2,103 s each on 16 vCPUs (AMD EPYC, Intel Xeon)."]}